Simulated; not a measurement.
{"material": "amorphous Zr₆₃Al₃₇ oxide", "family": "amorphous high-κ oxides", "design": {"base": "Zr", "second": "Al", "second_percent": 37, "third": null, "third_percent": 0, "fourth": null, "fourth_percent": 0, "nitrogen": 0}, "nominal_atomic_percent": {"Al": 13.14, "O": 64.48, "Zr": 22.38}, "method": "One cell of this glass, which learned potentials quenched from the melt and DFT then relaxed. One cell's values scatter about the glass's. Springs kept the hot anions from pairing. So fast a quench leaves more disorder than a real glass has, and the composition may really crystallise or unmix. VASP then calculated the cells in r²SCAN+rVV10 at one k-point, without spin. A cell counts as relaxed if no force is over 0.15 eV/Å. A learned potential proposes how the ions follow a strain or a field, and directions in which it slides are pinned. That can leave one cell's modulus a fifth too high. The moduli are Voigt's averages, an upper bound. Neighbours are counted within 1.32 times the cation's usual distance to its three nearest anions, and their means are over the cations. The mean bond length averages each kind of bond's median. The formation energy is from the elements' crystals and molecules, whose runs had their own cutoff and k-meshes, with no correction. The electrons' responses are plain r²SCAN's. The spectrum is of independent electrons on a finer mesh, with the empty bands raised by HSE06's shift. Tauc's line is fitted where α is 30,000 to 200,000 per cm, and no gap is given where it ends well below the cells' lowest transitions. The index is at 633 nm, from ε∞ in a finite field, with that spectrum's dispersion.", "check_against_measurements": {"summary": "Against measurements on dense films and bulk glasses of oxides and oxynitrides, this method's mean error, and its root-mean-square error in a change, were: density 1% low and 5% (45 cases); Young's modulus 18% low and 21% (29 cases); index 1% high and 3% (34 cases); dielectric constant κ 3% low and 37% (76 cases); Tauc gap 13% low and 23% (31 cases, and 1 with no value). Over amorphous materials of all sorts, they were 1% high and 2% for 50 bond lengths, and 1% high and 13% for 53 coordination numbers. No formation energy or thermal conductivity was compared.", "properties": {"density": {"bar": "met", "least_change_taken_as_resolved": "12%"}, "Young's modulus": {"bar": "missed, with an error in a change of 21% (23% among films), against a bar of 11% and 64% for predicting no change", "least_change_taken_as_resolved": "26%"}, "refractive index": {"bar": "missed, with an error in a change of 4.1% among films, against a bar of 3.5% and 19% for predicting no change", "least_change_taken_as_resolved": "7%"}, "dielectric constant κ": {"bar": "missed, with an error in a change of 37% (45% among films), against a bar of 15% and 90% for predicting no change", "least_change_taken_as_resolved": "57%"}, "Tauc gap": {"bar": "missed, with an error in a change of 23%, against a bar of 9% and 39% for predicting no change", "least_change_taken_as_resolved": "26%"}, "mean bond length": {"bar": "missed, with an error in a change of 2.7% among films, against a bar of 2% and 22% for predicting no change", "least_change_taken_as_resolved": "4%"}, "mean coordination number": {"bar": "missed, with an error in a change of 13% (15% among films), against a bar of 10% and 69% for predicting no change", "least_change_taken_as_resolved": "17%"}}}, "known_limit": "In the comparison with measurements, five of nine films with much La or Zr had a calculated κ of 1.6 to 1.8 times the measured one, though two of LaLuO₃ had a third too little. So a rise in κ that comes from adding either may not be real.", "atoms_in_the_cell": {"Al": 14, "O": 67, "Zr": 23}, "density_g_per_cm3": 4.844, "youngs_modulus_gpa": 134.955, "mean_coordination": 5.865, "mean_bond_length_angstrom": 2.037, "formation_energy_ev_per_atom": -3.517, "bulk_modulus_gpa": 133.494, "shear_modulus_gpa": 50.678, "failures": [], "structure_from_the_learned_potential": {"cubic_cell_side_angstrom": 10.673, "positions_angstrom": {"Al": [[10.328, 1.572, 4.278], [3.673, 10.562, 3.808], [1.746, 8.685, 8.547], [8.775, 1.75, 2.106], [1.1, 9.461, 5.487], [8.199, 5.743, 2.661], [0.412, 5.706, 9.177], [3.284, 5.918, 8.116], [6.001, 4.393, 9.538], [4.469, 1.453, 5.781], [8.802, 4.252, 8.959], [6.18, 9.102, 2.551], [4.136, 10.355, 0.925], [1.283, 0.172, 2.486]], "O": [[8.614, 8.842, 6.628], [9.615, 4.914, 3.421], [0.786, 0.697, 0.832], [4.321, 5.279, 9.467], [6.162, 4.244, 7.763], [4.74, 1.812, 7.533], [6.39, 8.409, 9.535], [1.772, 4.913, 8.374], [8.801, 8.631, 1.158], [0.972, 8.901, 10.162], [8.414, 7.232, 3.503], [2.9, 2.375, 5.591], [3.08, 0.329, 2.125], [3.516, 4.69, 6.765], [7.508, 3.285, 9.65], [7.189, 4.216, 5.259], [1.199, 1.785, 3.379], [9.907, 2.93, 1.347], [8.91, 8.911, 9.243], [4.493, 1.588, 3.864], [0.585, 9.554, 7.273], [0.998, 6.59, 2.594], [10.368, 4.091, 9.748], [6.728, 0.732, 8.922], [3.446, 6.82, 4.065], [5.846, 10.388, 1.405], [10.626, 2.7, 5.731], [0.898, 6.117, 0.137], [8.906, 5.886, 1.053], [3.046, 7.417, 9.182], [0.6, 9.137, 1.944], [1.756, 3.801, 1.564], [2.872, 10.036, 8.4], [7.012, 2.209, 2.048], [8.762, 2.436, 3.932], [4.471, 0.731, 10.288], [8.801, 3.502, 7.37], [3.641, 8.716, 0.674], [8.411, 0.765, 7.142], [8.421, 0.736, 0.594], [3.638, 6.184, 1.156], [8.435, 6.326, 6.054], [6.567, 5.936, 10.225], [1.868, 4.491, 4.462], [9.804, 0.355, 2.857], [10.235, 0.852, 9.284], [6.104, 8.991, 6.521], [0.246, 5.53, 6.081], [2.512, 2.564, 10.112], [6.25, 1.863, 5.609], [0.698, 7.209, 8.26], [4.248, 3.894, 2.215], [10.581, 0.157, 5.31], [4.748, 4.265, 4.461], [10.617, 8.111, 4.856], [6.696, 4.905, 2.761], [3.91, 10.431, 5.647], [1.965, 9.942, 4.003], [5.217, 3.171, 10.569], [4.788, 9.179, 3.648], [2.232, 8.04, 5.957], [9.154, 6.063, 8.871], [4.534, 6.865, 7.09], [5.808, 6.837, 4.794], [1.401, 2.061, 7.88], [7.535, 9.475, 3.683], [5.964, 7.486, 1.748]], "Zr": [[9.505, 8.919, 3.07], [7.428, 7.977, 5.216], [6.345, 2.973, 3.808], [2.849, 3.004, 3.549], [7.004, 2.252, 7.483], [1.708, 3.727, 6.565], [6.453, 1.433, 0.195], [10.425, 0.893, 7.217], [7.339, 9.66, 8.064], [3.448, 4.124, 0.391], [0.012, 4.847, 1.629], [9.985, 10.044, 0.088], [9.182, 4.285, 5.395], [3.296, 1.187, 8.708], [4.832, 7.268, 10.346], [0.533, 2.291, 10.378], [9.996, 7.393, 6.872], [1.823, 7.726, 0.946], [4.257, 8.328, 5.603], [8.103, 7.288, 10.355], [5.405, 5.188, 6.14], [1.514, 6.507, 4.517], [4.889, 5.904, 2.874]]}}, "structure_relaxed_by_dft": {"cubic_cell_side_angstrom": 10.674, "positions_angstrom": {"Al": [[10.33, 1.567, 4.274], [3.673, 10.557, 3.807], [1.735, 8.688, 8.552], [8.772, 1.749, 2.106], [1.099, 9.457, 5.498], [8.196, 5.748, 2.655], [0.417, 5.708, 9.189], [3.285, 5.923, 8.105], [6.0, 4.397, 9.546], [4.461, 1.452, 5.776], [8.801, 4.255, 8.969], [6.187, 9.102, 2.548], [4.152, 10.352, 0.915], [1.292, 0.164, 2.488]], "O": [[8.61, 8.835, 6.629], [9.604, 4.914, 3.422], [0.795, 0.691, 0.83], [4.319, 5.287, 9.458], [6.162, 4.249, 7.773], [4.744, 1.819, 7.528], [6.389, 8.417, 9.532], [1.774, 4.918, 8.377], [8.829, 8.616, 1.16], [0.969, 8.889, 10.174], [8.423, 7.232, 3.501], [2.907, 2.392, 5.588], [3.087, 0.305, 2.12], [3.516, 4.702, 6.753], [7.506, 3.294, 9.668], [7.181, 4.169, 5.296], [1.207, 1.776, 3.383], [9.913, 2.927, 1.356], [8.904, 8.92, 9.251], [4.479, 1.583, 3.856], [0.582, 9.558, 7.28], [0.985, 6.599, 2.6], [10.368, 4.103, 9.767], [6.734, 0.751, 8.908], [3.446, 6.817, 4.065], [5.861, 10.383, 1.397], [10.624, 2.701, 5.724], [0.925, 6.104, 0.144], [8.904, 5.887, 1.046], [3.039, 7.423, 9.16], [0.616, 9.142, 1.958], [1.756, 3.8, 1.574], [2.856, 10.049, 8.42], [7.007, 2.211, 2.042], [8.765, 2.432, 3.923], [4.478, 0.741, 10.288], [8.811, 3.505, 7.383], [3.653, 8.716, 0.655], [8.414, 0.766, 7.122], [8.43, 0.74, 0.592], [3.643, 6.197, 1.153], [8.413, 6.315, 6.044], [6.56, 5.943, 10.223], [1.853, 4.494, 4.46], [9.805, 0.35, 2.856], [10.236, 0.857, 9.283], [6.099, 8.987, 6.529], [0.233, 5.533, 6.089], [2.51, 2.573, 10.114], [6.242, 1.83, 5.594], [0.679, 7.214, 8.278], [4.248, 3.906, 2.211], [10.59, 0.157, 5.314], [4.748, 4.26, 4.459], [10.621, 8.11, 4.865], [6.705, 4.899, 2.786], [3.908, 10.43, 5.651], [1.967, 9.941, 4.015], [5.201, 3.181, 10.569], [4.799, 9.176, 3.651], [2.23, 8.037, 5.974], [9.154, 6.064, 8.868], [4.55, 6.865, 7.098], [5.812, 6.828, 4.794], [1.405, 2.068, 7.874], [7.542, 9.467, 3.679], [5.988, 7.482, 1.758]], "Zr": [[9.524, 8.909, 3.078], [7.428, 7.984, 5.21], [6.334, 2.961, 3.802], [2.847, 3.02, 3.541], [6.999, 2.256, 7.454], [1.707, 3.734, 6.575], [6.455, 1.447, 0.181], [10.425, 0.901, 7.214], [7.332, 9.666, 8.062], [3.438, 4.139, 0.383], [0.01, 4.845, 1.632], [9.989, 10.047, 0.09], [9.175, 4.279, 5.391], [3.299, 1.2, 8.709], [4.829, 7.271, 10.318], [0.53, 2.29, 10.388], [9.982, 7.375, 6.88], [1.833, 7.727, 0.952], [4.259, 8.33, 5.612], [8.1, 7.299, 10.357], [5.412, 5.187, 6.139], [1.514, 6.51, 4.524], [4.894, 5.911, 2.873]]}}, "run_times": ["melt and quench on the learned potential PET-MAD-S 1.6 (with VASP's single points, to correct its pressure), 6 runs (96 to 104 atoms): 3,573 to 8,776 s each on 4 vCPUs (AMD EPYC, Intel Xeon).", "r²SCAN+rVV10 relaxation in VASP, 6 runs (96 to 104 atoms): 202 to 732 s each on 16 vCPUs (AMD EPYC, Intel Xeon).", "r²SCAN response to a field in VASP, 4 runs (96 to 104 atoms): 701 to 1,409 s each on 16 vCPUs (AMD EPYC, Intel Xeon).", "r²SCAN+rVV10 force constants in VASP, 4 runs (96 to 104 atoms): 381 to 858 s each on 16 vCPUs (AMD EPYC, Intel Xeon).", "r²SCAN+rVV10 elastic constants in VASP, with no result: 1,328 s on 16 vCPUs (AMD EPYC).", "HSE06 levels in VASP, 4 runs (96 to 104 atoms): 124 to 295 s each on 16 vCPUs (AMD EPYC, Intel Xeon).", "r²SCAN optical spectrum in VASP, 4 runs (96 to 104 atoms): 446 to 793 s each on 16 vCPUs (AMD EPYC, Intel Xeon).", "r²SCAN+rVV10 elastic constants in VASP, 5 runs (96 to 104 atoms): 562 to 901 s each on 16 vCPUs (AMD EPYC, Intel Xeon)."]}